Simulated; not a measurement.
{"formula": "Sc2CoNi", "space_group": "Fm-3m", "property": "magnetocrystalline anisotropy and orbital moments", "method": {"name": "r²SCAN with spin–orbit coupling, by second variation with a local stand-in for r²SCAN's exchange–correlation kernel in the spins' response", "program": "dft", "known_error": "We haven't tested its orbital moments against measurements."}, "notes": ["Orbital moments are means over a site's atoms, within atomic spheres, in second variation, and positive where parallel to the atom's spin.", "The finest k-mesh has 729 points, with 47 empty bands and a smearing of 0.1 eV.", "The remaining notes are on the crystal's structure and ground state.", "r²SCAN puts the magnetic metals Cr, Fe and Co too low in energy beside many of their compounds, so one that has been made can seem unstable, most of all where that element is among its competing phases.", "r²SCAN can give a metal moments that are too large, or that the real one lacks, and can choose the wrong order."], "structure": {"cell": {"a": 6.315}, "sites": [["Sc", "8c", 0.25, 0.25, 0.25], ["Co", "4a", 0, 0, 0], ["Ni", "4b", 0.5, 0.5, 0.5]], "relaxed_in": "r²SCAN", "starting_structure": "a calculated one from the Materials Project"}, "values": {"anisotropy_constant_MJ_per_m3": null, "spin_magnetisation_T": 0.2, "orbital_moments_μB": {"spins along a": {"Sc": -0.005, "Co": 0.044, "Ni": 0.034}}}, "ground_state": {"method": "r²SCAN", "program": "dft", "energy_above_hull_meV_per_atom": 11, "magnetic_order": "ferromagnetic"}, "notes_on_the_results": {"notes": ["Spin–orbit coupling is added to the collinear state by second variation. In r²SCAN the spin moments within atomic spheres are Sc −0.19, Co 1.38, Ni 0.58 μB.", "The crystal and its order are cubic, so to second order in the coupling no direction is favoured. The fourth-order constant that is left isn't calculated. In a metal it is usually some hundredths of a MJ/m³, but can be much more where an atom has a large orbital moment.", "The remaining notes are on the crystal's structure and ground state.", "The crystal lies 11 meV per atom above another structure of this formula, one from Alexandria in space group P4/mmm."]}, "run_times": {"this_property": ["r²SCAN single point with force-theorem magnetic anisotropy (4 atoms, 9×9×9 k-mesh, spin-polarised): 21 s on 4 vCPUs (AMD EPYC)."]}}